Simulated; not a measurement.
{"formula": "Zn4SeS3", "space_group": "P-43m", "property": "a dopant's or impurity's charge states, levels and formation energy", "of": {"defect": "B on Se's site"}, "series": ["Guests on Se's site in Zn4SeS3 (P-43m)", "B on Se's site in different crystals"], "results": {"r²SCAN": {"method": {"name": "r²SCAN supercell at one k-point, searched from several starting structures in PBEsol, corrected for its size, and set against HSE06's band edges, with the energies of the states that are stable or nearly so from a larger supercell of 96 atoms", "program": "VASP 6.6.1 for the supercells and the alignment of the band edges, and our DFT code for the host's permittivities, gap in HSE06 and competing phases, with our own scripts for the search, the relaxations and the size correction", "known_error": "As it's run here, against 16 measured levels of s and p elements on a site (12 in Si or Ge), this method was 0.09 eV off on average, or 7% of the gap (34% at worst), where guessing mid-gap is 31% off. That passed our mark. It gave no value for 2 more. The tests of the method as it's run here weren't blind: the calculation, and our rules for which values count, were refined after results on those cases had been seen, though nothing was fitted to them. Formation energies were checked only for 8 interstitial 3d metals in Si, and were 0.43 eV (16%) from measured ones on average, and mostly too low.", "formation_energies": "They are VASP's, all shifted by under 0.01 eV, which is our DFT code's difference from it on single points at a charge of −1, each with its own elements. That is because VASP's PAW files here are lighter."}, "values": {"host_band_gap_in_HSE06_eV": 3.03, "stable_charges": [5, 3, 1, 0, -1, -2], "transition_levels": [{"charges": "+5/+3", "above_valence_band_eV": 0.05, "below_conduction_band_eV": 2.99}, {"charges": "+3/+1", "above_valence_band_eV": 1.03, "below_conduction_band_eV": 2.0}, {"charges": "+1/0", "above_valence_band_eV": 1.07, "below_conduction_band_eV": 1.96}, {"charges": "0/-1", "above_valence_band_eV": 1.19, "below_conduction_band_eV": 1.84}, {"charges": "-1/-2", "above_valence_band_eV": 2.32, "below_conduction_band_eV": 0.71}], "formation_energy_with_fermi_level_at_valence_band_top_eV": {"+5": 1.19, "+4": 1.68, "+3": 1.29, "+2": 2.47, "+1": 3.35, "0": 4.43, "-1": 5.62, "-2": 7.94, "-3": 11.24}, "formation_energy_with_fermi_level_in_mid_gap_eV": 4.1, "growth_for_these_energies": {"favours_the_defect": "most", "chemical_potentials_from_elements_at_0_K_eV": {"B": -0.04, "Se": -1.7}, "in_equilibrium_with": ["the phases into which the crystal would decompose, in its place", "elemental Zn", "solid B₆S from our own calculations", "solid ZnSe from the Materials Project", "solid ZnS from the Materials Project"]}, "unpaired_electrons": {"+5": 0, "+3": 0, "+1": null, "0": 1, "-1": null, "-2": 1}, "capture_of_a_carrier": {"charge_before": 0, "captures": "electron", "zero_phonon_line_eV": 1.84, "relaxation_energy_eV": 1.21, "mean_phonon_energy_meV": 19, "huang_rhys_factor": 62.2, "classical_barrier_to_nonradiative_capture_eV": 0.08, "emission_peak_if_radiative_eV": 0.63, "emission_width_at_300_K_eV": 0.6}}, "bader_charges": {"method": "Bader's partition of r²SCAN's density in our DFT code, on VASP's structures and spins, in units of e. They are usually much smaller than formal charges.", "by_the_cell's_charge": {"+5": {"guest": 1.75, "atom_that_it_replaces": -0.84, "nearest_neighbours": [{"element": "S", "count": 3, "mean_charge": -1.07, "in_the_perfect_crystal": -0.97}]}, "+3": {"guest": 0.93, "atom_that_it_replaces": -0.84, "nearest_neighbours": [{"element": "Zn", "count": 1, "mean_charge": 0.75, "in_the_perfect_crystal": 0.93}, {"element": "S", "count": 2, "mean_charge": -1.08, "in_the_perfect_crystal": -0.97}]}, "+1": {"guest": 0.04, "atom_that_it_replaces": -0.84, "nearest_neighbours": [{"element": "Zn", "count": 3, "mean_charge": 0.83, "in_the_perfect_crystal": 0.93}, {"element": "S", "count": 1, "mean_charge": -1.1, "in_the_perfect_crystal": -0.97}]}, "0": {"guest": -0.44, "atom_that_it_replaces": -0.84, "nearest_neighbours": [{"element": "Zn", "count": 3, "mean_charge": 0.77, "in_the_perfect_crystal": 0.93}]}, "−1": {"guest": -0.67, "atom_that_it_replaces": -0.84, "nearest_neighbours": [{"element": "Zn", "count": 4, "mean_charge": 0.77, "in_the_perfect_crystal": 0.93}]}, "−2": {"guest": -0.7, "atom_that_it_replaces": -0.84, "nearest_neighbours": [{"element": "Zn", "count": 4, "mean_charge": 0.68, "in_the_perfect_crystal": 0.93}]}}}, "second_code": {"method": "Our DFT code repeated the stable states in r²SCAN as single points on VASP's structures and spins, with its own PAW files and its own energies of the elements. It then searched each for a lower electronic state, with the spin free and the atoms held. The structures, the band edges, any change in a larger supercell and any hydrogen-like estimate are taken from the first calculation, so those aren't checked.", "levels_above_valence_band": {"(+5/+3)": {"VASP_eV": 0.05, "dft_eV": 0.06, "difference_as_percent_of_the_gap": 0.5}, "(+3/+1)": {"VASP_eV": 1.03, "dft_eV": 1.05, "difference_as_percent_of_the_gap": 0.5}, "(+1/0)": {"VASP_eV": 1.07, "dft_eV": 1.07, "difference_as_percent_of_the_gap": 0.0}, "(0/−1)": {"VASP_eV": 1.19, "dft_eV": 1.19, "difference_as_percent_of_the_gap": -0.1}, "(−1/−2)": {"VASP_eV": 2.32, "dft_eV": 2.31, "difference_as_percent_of_the_gap": -0.5}}, "formation_energy_from_the_elements_in_mid_gap": {"VASP_eV": 5.77, "dft_eV": 5.77, "difference_as_percent": 0.0}, "search_by_charge": {"+5": "It found no state more than 0.05 eV lower.", "+3": "It found no state more than 0.05 eV lower.", "+1": "It found no state more than 0.05 eV lower.", "0": "It found no state more than 0.05 eV lower.", "−1": "It found no state more than 0.05 eV lower.", "−2": "It found no state more than 0.05 eV lower."}}, "g0w0": {"method": "Our DFT code ran G₀W₀ from r²SCAN, without spin–orbit coupling, on the host's own cell, with a k-mesh of 3×3×3, and on the defect's closed shells, with the supercell's 48 sites and one k-point. A closed shell's quasiparticle gives the level with the atoms held, and our own code corrects that for the cell's size, taking its charge as a point. VASP's energy of the relaxation that follows is added where an electron leaves, and subtracted where one arrives. A level that takes several electrons at once is the mean of its steps. These levels weren't converged in the cell's size or checked against measurements, and a d or f level can depend strongly on the functional from which G₀W₀ starts.", "host's_gap_eV": 3.4, "levels": {"(+5/+3)": {"r²SCAN's_level_as_percent_of_HSE06's_gap": 2, "G₀W₀'s_level_above_its_valence_band_eV": 0.07, "as_percent_of_its_gap": 2, "steps": [{"from_charge": 5, "to_charge": 4, "G₀W₀'s_level_with_the_atoms_held_eV": 1.25, "r²SCAN's_relaxation_energy_eV": 0.53, "further_fall_to_the_orientation_as_found_eV": 0.06, "note": "That relaxation is to the final state as relaxed again from its copy nearest the initial structure. The further fall is probably an artefact of this supercell and its k-point. It enters the level as a relaxation does, since the larger supercell's change counts from the orientation as found.", "change_in_a_larger_supercell_eV": 0.16}, {"from_charge": 3, "to_charge": 4, "G₀W₀'s_level_with_the_atoms_held_eV": -1.22, "r²SCAN's_relaxation_energy_eV": 0.55, "further_fall_to_the_orientation_as_found_eV": 0.09, "note": "That relaxation is to the final state as relaxed again from its copy nearest the initial structure. The further fall is probably an artefact of this supercell and its k-point. It enters the level as a relaxation does, since the larger supercell's change counts from the orientation as found.", "change_in_a_larger_supercell_eV": -0.1}]}}}}, "HSE06": {"method": {"name": "HSE06 supercell at one k-point, with the atoms relaxed from where r²SCAN left them after a search in PBEsol, and corrected for its size, with r²SCAN's changes of energy in a larger supercell of 96 atoms", "program": "Our DFT code, after the semilocal runs in VASP 6.6.1, with our own scripts for the search, the relaxations and the size correction", "known_error": "As it's run here, against 18 measured levels of s and p elements on a site (13 in Si or Ge), this method was 0.08 eV off on average, or 9% of the gap (36% at worst), and mostly too high, where guessing mid-gap is 32% off. That passed our mark. The tests of the method as it's run here weren't blind: the calculation, and our rules for which values count, were refined after results on those cases had been seen, though nothing was fitted to them."}, "values": {"host_band_gap_eV": 3.03, "stable_charges": [5, 3, 1, -1, -2], "further_charges_may_be_stable": true, "transition_levels": [{"charges": "+5/+3", "above_valence_band_eV": 0.11, "below_conduction_band_eV": 2.93}, {"charges": "+3/+1", "above_valence_band_eV": 1.14, "below_conduction_band_eV": 1.89}, {"charges": "+1/-1", "above_valence_band_eV": 1.24, "below_conduction_band_eV": 1.8}, {"charges": "-1/-2", "above_valence_band_eV": 2.39, "below_conduction_band_eV": 0.64}]}}, "DD-RSH-CAM": {"method": {"name": "DD-RSH-CAM supercell at one k-point, with the atoms relaxed from where r²SCAN left them after a search in PBEsol, and corrected for its size, with r²SCAN's changes of energy in a larger supercell of 96 atoms", "program": "Our DFT code, after the semilocal runs in VASP 6.6.1, with our own scripts for the search, the relaxations and the size correction", "known_error": "As it's run here, against 16 measured levels of s and p elements on a site (13 in Si or Ge), this method was 0.10 eV off on average, or 10% of the gap (42% at worst), and mostly too high, where guessing mid-gap is 31% off. That passed our mark. It gave no value for 2 more. The tests of the method as it's run here weren't blind: the calculation, and our rules for which values count, were refined after results on those cases had been seen, though nothing was fitted to them."}, "values": {"host_band_gap_eV": 3.71, "stable_charges": [5, 3, 1, -1, -2], "further_charges_may_be_stable": true, "transition_levels": [{"charges": "+5/+3", "above_valence_band_eV": 0.47, "below_conduction_band_eV": 3.24}, {"charges": "+3/+1", "above_valence_band_eV": 1.48, "below_conduction_band_eV": 2.22}, {"charges": "+1/-1", "above_valence_band_eV": 1.64, "below_conduction_band_eV": 2.07}, {"charges": "-1/-2", "above_valence_band_eV": 2.95, "below_conduction_band_eV": 0.75}]}}}, "formation_energy_from_the_elements_in_mid_gap": {"about": "The guest comes from its element at 0 K, and any atom that it replaces returns to its own, so no compound limits their chemical potentials. The Fermi level is in the middle of HSE06's gap, and each method has its own lowest charge there. The elements have r²SCAN's structures and magnetic orders in each method, but for weak moments and moves worth under 0.05 eV, and any change that r²SCAN found in a larger supercell is added in each. Unless it's noted otherwise, the r²SCAN and rev-vdW-DF2 values are VASP's, shifted by our DFT code's difference from it on single points in r²SCAN. The HSE06 value comes from the same code and supercells as its levels, with no dispersion forces. The rev-vdW-DF2 value comes from single points in VASP on r²SCAN's structures and spins, at each charge within 0.5 eV of the lowest in r²SCAN. HSE06's and rev-vdW-DF2's formation energies haven't been checked against measurements.", "r²SCAN": {"program": "VASP, shifted towards our DFT code", "charge": -1, "energy_eV": 5.77}, "HSE06": {"program": "our DFT code", "charge": -1, "energy_eV": 6.05, "by_charge_with_fermi_level_at_valence_band_top_eV": {"+5": 2.6, "+3": 2.81, "+1": 5.09, "−1": 7.57, "−2": 9.96}}, "rev-vdW-DF2": {"program": "VASP, shifted towards our DFT code", "charge": -1, "energy_eV": 5.33}, "agreement": {"on_the_sign": "they agree", "spread_eV": 0.72, "spread_as_percent_of_the_mean_size": 13}}, "explaining_quantities": {"about": "These are for the first supercell, and the charges that came out stable, except those whose energy is only an estimate. Each functional relaxes from the last one's structure, and stops once it's predicted to gain under 8 meV more (16 in r²SCAN, after its first step), so distances may be a few hundredths of an Å off its own minimum, or still the last one's. One k-point can split bonds that should be equal, by as much as 6% for a soft centre in a narrow gap, and so a splitting of that size doesn't show a real distortion. A guest's move off its site may be false too. Orbitals are Kohn–Sham ones at the supercell's one k-point, which misses the band edges, and count from that functional's own valence-band top with no correction for the cell's charge, so they aren't transition levels. The nearest atoms needn't all be bonded.", "host_band_edges_on_r²SCAN's_structure_with_the_mean_potentials_aligned": {"r²SCAN": {"valence_band_top_eV": 0.0, "conduction_band_bottom_eV": 2.4}, "HSE06": {"valence_band_top_eV": -0.42, "conduction_band_bottom_eV": 2.62}}, "host_static_permittivity_in_r²SCAN_principal_values": [8.8, 8.8, 8.8], "r²SCAN": {"moments_and_shares": "within VASP's atomic spheres", "nearest_atoms_of_the_replaced_atom_Å": {"Zn": [2.42, 2.42, 2.43, 2.43]}, "by_charge": {"+5": {"nearest_atoms_Å": {"S": [1.84, 1.84, 1.84], "Zn": [2.77]}, "guest_off_its_site_Å": 2.82, "largest_move_of_a_host_atom_Å": 0.58, "the_cell's_moment_μB": 0, "highest_filled_orbital": {"eV": -0.51, "percent_on_the_guest": 0}, "lowest_empty_orbital": {"eV": 1.85, "percent_on_the_guest": 45}}, "+3": {"nearest_atoms_Å": {"S": [1.86, 1.86], "Zn": [2.02, 2.77]}, "guest_off_its_site_Å": 2.34, "largest_move_of_a_host_atom_Å": 0.99, "the_cell's_moment_μB": 0, "highest_filled_orbital": {"eV": -0.18, "percent_on_the_guest": 19}, "lowest_empty_orbital": {"eV": 2.3, "percent_on_the_guest": 45}}, "+1": {"is_settled": false, "nearest_atoms_Å": {"S": [1.87], "Zn": [2.16, 2.16, 2.17]}, "guest_off_its_site_Å": 1.27, "largest_move_of_a_host_atom_Å": 0.87, "the_cell's_moment_μB": 2, "moment_on_the_guest_μB": 0.47, "highest_filled_orbital": {"eV": 0.68, "percent_on_the_guest": 30}, "lowest_empty_orbital": {"eV": 1.73, "percent_on_the_guest": 24}}, "0": {"no_atom_moved_in_this_functional": true, "nearest_atoms_Å": {"Zn": [2.02, 2.08, 2.13, 3.14]}, "guest_off_its_site_Å": 0.41, "largest_move_of_a_host_atom_Å": 0.36, "the_cell's_moment_μB": 1, "moment_on_the_guest_μB": 0.27, "highest_filled_orbital": {"eV": 0.37, "percent_on_the_guest": 28}, "lowest_empty_orbital": {"eV": 1.52, "percent_on_the_guest": 30}}, "-1": {"is_settled": false, "no_atom_moved_in_this_functional": true, "nearest_atoms_Å": {"Zn": [2.09, 2.09, 2.1, 2.11]}, "guest_off_its_site_Å": 0.0, "largest_move_of_a_host_atom_Å": 0.43, "the_cell's_moment_μB": 2, "moment_on_the_guest_μB": 0.52, "highest_filled_orbital": {"eV": 0.52, "percent_on_the_guest": 30}, "lowest_empty_orbital": {"eV": 1.79, "percent_on_the_guest": 26}}, "-2": {"no_atom_moved_in_this_functional": true, "nearest_atoms_Å": {"Zn": [2.02, 2.03, 2.03, 2.03]}, "guest_off_its_site_Å": 0.02, "largest_move_of_a_host_atom_Å": 0.5, "the_cell's_moment_μB": 1, "moment_on_the_guest_μB": 0.25, "highest_filled_orbital": {"eV": 1.18, "percent_on_the_guest": 31}, "lowest_empty_orbital": {"eV": 2.41, "percent_on_the_guest": 25}}}}, "HSE06": {"moments_and_shares": "Hirshfeld's and Voronoi's, in our DFT code", "nearest_atoms_of_the_replaced_atom_Å": {"Zn": [2.42, 2.42, 2.42, 2.42]}, "by_charge": {"+5": {"nearest_atoms_Å": {"S": [1.83, 1.83, 1.84], "Zn": [2.76]}, "guest_off_its_site_Å": 2.8, "largest_move_of_a_host_atom_Å": 0.57, "the_cell's_moment_μB": 0, "highest_filled_orbital": {"eV": -0.54, "percent_on_the_guest": 0}, "lowest_empty_orbital": {"eV": 2.51, "percent_on_the_guest": 40}}, "+3": {"nearest_atoms_Å": {"S": [1.85, 1.86], "Zn": [2.03, 2.78]}, "guest_off_its_site_Å": 2.33, "largest_move_of_a_host_atom_Å": 0.99, "the_cell's_moment_μB": 0, "highest_filled_orbital": {"eV": -0.18, "percent_on_the_guest": 24}, "lowest_empty_orbital": {"eV": 2.98, "percent_on_the_guest": 42}}, "+1": {"nearest_atoms_Å": {"S": [1.88], "Zn": [2.17, 2.17, 2.18]}, "guest_off_its_site_Å": 1.28, "largest_move_of_a_host_atom_Å": 0.87, "the_cell's_moment_μB": 2, "moment_on_the_guest_μB": 0.68, "highest_filled_orbital": {"eV": 0.78}, "lowest_empty_orbital": {"eV": 2.42, "percent_on_the_guest": 28}}, "-1": {"nearest_atoms_Å": {"Zn": [2.1, 2.1, 2.11, 2.12]}, "guest_off_its_site_Å": 0.0, "largest_move_of_a_host_atom_Å": 0.43, "the_cell's_moment_μB": 2, "moment_on_the_guest_μB": 0.79, "highest_filled_orbital": {"eV": 0.6, "percent_on_the_guest": 39}, "lowest_empty_orbital": {"eV": 2.52}}, "-2": {"nearest_atoms_Å": {"Zn": [2.03, 2.03, 2.03, 2.03]}, "guest_off_its_site_Å": 0.01, "largest_move_of_a_host_atom_Å": 0.49, "the_cell's_moment_μB": 1, "moment_on_the_guest_μB": 0.38, "highest_filled_orbital": {"eV": 1.33, "percent_on_the_guest": 40}, "lowest_empty_orbital": {"eV": 3.1, "percent_on_the_guest": 34}}}}, "DD-RSH-CAM": {"moments_and_shares": "Hirshfeld's and Voronoi's, in our DFT code", "nearest_atoms_of_the_replaced_atom_Å": {"Zn": [2.42, 2.42, 2.42, 2.42]}, "by_charge": {"+5": {"nearest_atoms_Å": {"S": [1.82, 1.82, 1.83], "Zn": [2.76]}, "guest_off_its_site_Å": 2.81, "largest_move_of_a_host_atom_Å": 0.53, "the_cell's_moment_μB": 0, "highest_filled_orbital": {"eV": -0.53, "percent_on_the_guest": 0}, "lowest_empty_orbital": {"eV": 3.11, "percent_on_the_guest": 39}}, "+3": {"nearest_atoms_Å": {"S": [1.85, 1.85], "Zn": [2.07, 2.8]}, "guest_off_its_site_Å": 2.31, "largest_move_of_a_host_atom_Å": 0.94, "the_cell's_moment_μB": 0, "highest_filled_orbital": {"eV": -0.09, "percent_on_the_guest": 26}, "lowest_empty_orbital": {"eV": 3.53, "percent_on_the_guest": 41}}, "+1": {"nearest_atoms_Å": {"S": [1.87], "Zn": [2.19, 2.2, 2.2]}, "guest_off_its_site_Å": 1.3, "largest_move_of_a_host_atom_Å": 0.84, "the_cell's_moment_μB": 2, "moment_on_the_guest_μB": 0.72, "highest_filled_orbital": {"eV": 0.97, "percent_on_the_guest": 37}, "lowest_empty_orbital": {"eV": 3.12, "percent_on_the_guest": 29}}, "-1": {"nearest_atoms_Å": {"Zn": [2.11, 2.11, 2.12, 2.12]}, "guest_off_its_site_Å": 0.0, "largest_move_of_a_host_atom_Å": 0.42, "the_cell's_moment_μB": 2, "moment_on_the_guest_μB": 0.83, "highest_filled_orbital": {"eV": 0.8, "percent_on_the_guest": 34}, "lowest_empty_orbital": {"eV": 3.29}}, "-2": {"nearest_atoms_Å": {"Zn": [2.04, 2.04, 2.04, 2.04]}, "guest_off_its_site_Å": 0.0, "largest_move_of_a_host_atom_Å": 0.48, "the_cell's_moment_μB": 1, "moment_on_the_guest_μB": 0.4, "highest_filled_orbital": {"eV": 1.55, "percent_on_the_guest": 43}, "lowest_empty_orbital": {"eV": 3.9}}}}}, "structure": {"host": {"relaxed_in": "r²SCAN", "relaxed_by": "our DFT code", "cell": {"a": 5.459}, "sites": [["Zn", "4e", 0.2564, 0.2564, 0.2564], ["Se", "1a", 0, 0, 0], ["S", "3c", 0, 0.5, 0.5]], "starting_structure": "an ordered model of a disordered alloy, made by putting other elements into a structure from the Materials Project or the Crystallography Open Database and relaxing it with the learned potential PET-OMat"}, "defect_in_r²SCAN": {"supercell_vectors_Å": [[-5.459, -5.459, 5.459], [-5.459, 5.459, 5.459], [-5.459, 0.0, -10.918]], "the_16_nearest_atoms_from_the_guest_by_charge_Å": {"+5": [["S", -0.85, 1.38, -0.86], ["S", -0.85, -0.84, 1.4], ["S", 1.41, -0.84, -0.83], ["Zn", 0.24, -2.74, 0.26], ["Zn", 0.27, 0.22, -2.77], ["Zn", -2.79, 0.23, 0.23], ["Zn", 0.05, 3.37, 0.04], ["Zn", 0.12, -0.01, 3.4], ["Zn", 3.42, 0.0, 0.13], ["S", -1.13, -1.16, -3.85], ["S", -1.11, -3.88, -1.12], ["S", -3.86, -1.17, -1.15], ["Zn", -2.43, -2.47, -2.44], ["Zn", -2.08, 2.64, 2.72], ["Zn", 2.74, 2.64, -2.09], ["Se", 1.68, -3.88, 1.68]], "+3": [["S", 1.58, 0.92, 0.35], ["S", -0.12, -1.55, 1.03], ["Zn", -1.88, 0.17, -0.69], ["Zn", 1.05, -0.16, 2.56], ["Zn", 1.12, -2.89, -0.54], ["Zn", 1.08, 3.04, -0.37], ["S", 2.35, -1.53, -1.95], ["S", -3.22, 1.35, 0.8], ["Zn", 3.65, -0.19, -0.6], ["Zn", 1.23, -0.31, -3.5], ["Zn", -1.8, 2.61, 2.08], ["Se", -0.43, 1.34, 3.61], ["S", -3.18, -1.32, -1.86], ["Zn", -1.91, -2.75, 2.23], ["S", -0.47, 4.1, 0.85], ["Se", -0.46, -4.08, -1.87]], "+1, not settled": [["S", 0.11, 1.32, 1.32], ["Zn", 2.12, 0.29, 0.27], ["Zn", -0.89, -1.91, 0.46], ["Zn", -0.93, 0.43, -1.91], ["S", -2.5, 1.9, -0.88], ["S", -2.48, -0.91, 1.93], ["Zn", -1.06, 0.4, 3.2], ["Zn", -1.12, 3.19, 0.44], ["Zn", -3.73, 0.55, 0.58], ["S", 3.26, -0.88, 1.86], ["S", 3.26, 1.88, -0.9], ["S", 0.37, 1.75, -3.45], ["S", 0.46, -3.45, 1.77], ["Zn", 2.06, -2.44, -2.47], ["S", -2.23, -3.47, -0.77], ["Zn", 1.74, 3.12, -2.2]], "0": [["Zn", 1.55, -0.85, -0.98], ["Zn", -1.24, -0.84, 1.44], ["Zn", -1.23, 1.47, -0.94], ["Zn", 1.81, 1.83, 1.79], ["S", 0.17, -2.38, -2.41], ["S", -2.58, -2.43, 0.26], ["S", -2.57, 0.25, -2.46], ["S", 0.15, -2.36, 2.87], ["S", 0.13, 2.91, -2.4], ["S", 2.92, -2.43, 0.21], ["S", 2.95, 0.27, -2.51], ["S", -2.57, 2.98, 0.27], ["S", -2.6, 0.28, 2.99], ["Zn", -1.24, -3.74, -1.15], ["Zn", -1.23, -1.14, -3.79], ["S", 0.18, 2.96, 2.93]], "-1, not settled": [["Zn", 1.4, -1.09, -1.1], ["Zn", -1.39, -1.09, 1.12], ["Zn", -1.39, 1.14, -1.1], ["Zn", 1.39, 1.13, 1.11], ["S", 0.02, -2.62, -2.61], ["S", -0.02, -2.62, 2.62], ["S", -0.05, 2.63, -2.63], ["S", 0.05, 2.63, 2.63], ["S", -2.75, -0.02, -2.7], ["S", 2.75, -0.02, 2.7], ["S", 2.75, 2.71, -0.03], ["S", -2.75, 2.72, 0.04], ["S", -2.76, -2.71, 0.02], ["S", 2.76, -2.71, -0.01], ["S", 2.77, 0.01, -2.72], ["S", -2.76, 0.0, 2.73]], "-2": [["Zn", 1.26, -0.97, -1.25], ["Zn", -1.26, -0.96, 1.27], ["Zn", -1.26, 0.98, -1.26], ["Zn", 1.25, 0.97, 1.27], ["S", 2.69, 2.65, 0.02], ["S", -2.69, 2.65, -0.01], ["S", -0.02, 2.65, -2.69], ["S", 0.02, 2.65, 2.7], ["S", -2.69, -2.67, 0.03], ["S", 0.02, -2.68, -2.69], ["S", 2.7, -2.67, -0.02], ["S", -0.02, -2.68, 2.69], ["S", -2.77, -0.05, -2.77], ["S", 2.77, -0.05, 2.78], ["S", 2.79, 0.0, -2.77], ["S", -2.79, 0.0, 2.78]]}}}, "notes": {"on all the methods": ["Charges from +5 to −3 were calculated, in a supercell of 48 atoms whose images lie 9.5 Å apart. There, at one mean-value k-point, away from Γ, VASP relaxed 173 defect structures with PBEsol, and then, with r²SCAN, the best at each charge that the defect held. A relaxation stops, often at its first step in the second functional, once it is predicted to gain under 4 meV more in the first or 8 meV in the second (16 after its first step), and that gain is counted. One that runs out of steps may have up to 50 meV left. The size correction (after Kumagai and Oba) uses a static permittivity of 8.8. Of the structures in PBEsol, 108 began from random distortions, at charges of +5, +4, +3, +2, +1, 0, −1, −2 and −3, and five of these came to no usable end. Where PBEsol left other forms near the best there, the lowest few were relaxed in r²SCAN too. Last, 14 in PBEsol began from the best structure of a nearby charge. That stage, with its finds carried to nearby charges, lowered the first supercell's own state by 0.22 eV at +5, 0.24 eV at +3 and 0.21 eV at 0. Since the first supercell's size can decide between close structures, three more of them, at charges of +5 and +3, were relaxed in r²SCAN in a larger one too. So were two that came of relaxing a winner's structure at a nearby charge in the first supercell, at charges of +4 and +3. For the charge +5 such a structure lies 0.16 eV (5% of HSE06's gap) below the earlier choice there, and 0.21 eV above it in the first supercell. It takes that one's place in both cells. A structure that was replaced didn't go on to the hybrids, in which it could be the lower.", "Only the nearest neighbours are listed, so longer bonds may be left out.", "Every value leaves out spin–orbit coupling, which in r²SCAN narrows the host's gap by 0.05 eV (2%).", "The host was relaxed with its symmetry kept. On a coarser k-mesh that both codes took, VASP's gap with the supercell's PAW files differs from our DFT code's in HSE06 by −0.020 eV (−0.7%), and in DD-RSH-CAM by −0.018 eV (−0.5%).", "DD-RSH-CAM's share of exact exchange comes from the electronic permittivity in r²SCAN, and wasn't made self-consistent. Fitted to the screening in the random-phase approximation on r²SCAN's bands, its inverse range is 1.28 Å⁻¹.", "The search can still miss a lower structure. In 91 settled defects of a random sample, twelve further random starting structures at each charge that they held lowered the least energy at some Fermi level by over 0.1 eV in 11, in r²SCAN's first supercell. The median of those falls was 0.4 eV (17% of the gap), and the largest 1.9 eV. Counting unstable charges too, 27 of 424 states fell by over 0.1 eV. This record's values include no such further random structures.", "At a charge of +5, +3 and 0, the stage with random starts replaced the search's earlier state, for a gain of under 0.5 eV. That earlier state may not have gone on to any larger supercell or hybrid, where it could be the lower. ", "To scale any error here, 0.1 eV is 3.3% of this crystal's gap in HSE06. The tests and other runs of ours that the methods' notes cite mostly used earlier builds of the programs."], "on r²SCAN": ["Aligned by the mean electrostatic potential, HSE06's valence-band top lies 0.42 eV below r²SCAN's, and its conduction-band bottom 0.21 eV above r²SCAN's, whose gap is 2.40 eV with the supercell's settings. Unless it is said below, a deep level stays put while those edges move, so its depth changes by that edge's shift.", "With r²SCAN, VASP also relaxed the states that are stable or nearly so in a larger supercell, of 96 atoms whose images lie 13.4 Å apart, and corrected them likewise. That changed their energies by +0.06 eV at +5, +0.23 eV at +4, +0.13 eV at +3, +0.17 eV at +2, +0.02 eV at +1, +0.03 eV at 0, −0.02 eV at −1, −0.01 eV at −2, +0.01 eV at −2 with the hole trapped and 0.00 eV at −3. The results include those changes, while the structures and the relaxation that follows a capture are the first cell's. Any other charge takes the change of the nearest one that was repeated without a trapped carrier, or of that one's earlier structure where the larger cell chose another. Counting from the valence-band top, and with the structures that the larger cell chose, the first cell alone gave (+5/+3) at 0.02 eV; (+3/0) at 1.08 eV; (0/−1) at 1.25 eV; (−1/−2) at 2.31 eV.", "The level (+5/+3) takes more than one electron at once (negative U), and there the charge +4 lies 0.44 eV higher. The level (+3/+1) takes more than one electron at once (negative U), and there the charge +2 lies 0.15 eV higher.", "At a charge of −2, with one unpaired electron and 40% of the atoms' spin on one B, it has 4 Zn at 2.03 Å, where Se had 4 Zn at 2.42 Å. At a charge of −1, with two unpaired electrons and 42% of the atoms' spin on one B, it has 4 Zn at 2.10 Å, where Se had 4 Zn at 2.42 Å. At a charge of 0, with one unpaired electron and 61% of the atoms' spin on one B and one Zn, it has 3 Zn at 2.02 to 2.13 Å, where Se had 4 Zn at 2.42 Å (of which 1 Zn is now 3.14 Å away), and lies 0.4 Å off the site. At a charge of +1, with two unpaired electrons and 39% of the atoms' spin on one B, it has 1 S at 1.87 Å and 3 Zn at 2.16 Å, where Se had 4 Zn at 2.42 Å (of which 1 Zn is now 4.04 Å away), and lies 1.3 Å off the site, and one S atom has moved 0.9 Å towards the defect's site. At a charge of +3, it has 2 S at 1.86 Å and 1 Zn at 2.02 Å, where Se had 4 Zn at 2.42 Å (of which 3 Zn are now 3.25 to 5.09 Å away), and lies 2.3 Å off the site, and one S atom has moved 1.0 Å towards the defect's site.", "These energies put the crystal 8 meV per atom above its competing phases of other formulas, which is within the functional's error, so it is taken as level with them, which narrows the chemical potentials' range or fixes them.", "At a charge of 0 the defect can capture an electron from the conduction-band bottom, which frees 1.84 eV. The atoms then move, by 5.8 amu^½ Å in mass-weighted distance, and give 1.21 eV to phonons, so the emission peaks at 0.63 eV. Of that relaxation, 0.15 eV is the correction for the cell's size, mostly for the ions' polarisation beyond it. The motion and its forces are only those within the cell. By the forces that set off that motion, the phonons' mean energy is 19 meV, and so the Huang–Rhys factor is 62. That makes the band 0.36 eV wide at half its height in the cold, and 0.60 eV at 300 K. The two states' parabolas cross 0.08 eV up, which is the classical barrier to capture without light. Any error in HSE06's gap passes into these energies. Stiff modes rule the phonons' mean energy, so the Huang–Rhys factor is a lower bound. In our tests of an earlier version of this method in GaN, emission peaks were 0.15 to 0.9 eV too low, or 4 to 26% of its gap.", "At a charge of +5 at least one starting structure didn't settle, or moved atoms too far out for this cell, and is left out. The spin isn't settled, since in the first supercell, with no unpaired electrons the charge of +1 lies only about 0.12 eV higher than with two; and with no unpaired electrons the charge of −1 lies only about 0.12 eV higher than with two. That near the valence-band top, and at so high a charge, (+5/+3) may not lie in the gap at all, given the error of the correction for the cell's size. At a charge of +5 the correction for the cell's size is 3.4 eV. It takes the charge as a point, and hasn't been tested here at so high a charge, so what rests on that state is less sure than usual.", "The size correction reaches 3.4 eV in the first supercell, so the energy at a charge of +5, +4 and −3 is less sure. The level (+5/+3) lies inside r²SCAN's own valence band, and would leave the gap if it moved with that edge to HSE06's. The charge 0 is stable by only 0.06 eV, which is within this method's error, so it may not be stable at all. Its structure at a charge of +5 isn't described here, and may differ by bonds that are broken or made. HSE06 often makes so wide a gap too narrow, by a few tenths of an eV or, in the widest, by over 2 eV, so levels may lie further from one edge or both than is given, and one just inside the true gap may be missed. The edges' error also passes into the formation energies of charged states, and of those with a shallow or localised carrier.", "The chemical potentials rest on energies at 0 K in r²SCAN, by our DFT code, of the elements, the host and any competing phases, each relaxed within its symmetry and searched for lower magnetic states in small cells. Those phases were picked from lists of known and predicted crystals by earlier calculations and learned potentials' estimates, so one may have been missed. Unmeasured cells that seem to be only the host with a little of the guest weren't counted.", "The potentials depend on a compound of which our lists have no measured structure. If it isn't really so stable, the defect would usually cost less.", "At a charge of +3 it has moved so far that it is really an interstitial beside a vacancy."], "on HSE06": ["Our DFT code then relaxed the perfect cell and twelve of the defect's structures in HSE06, on the same lattice. The perfect cell's atoms moved by up to 0.01 Å, which gained 0.00 eV, and the defect's structures were given the same moves beforehand. The valence-band top and the gap of 3.03 eV are HSE06's by our DFT code for the crystal's own cell, whose atoms were relaxed likewise, but on a k-mesh and with its symmetry kept. That hardly changed the gap.", "At each structure's end our DFT code searched for a lower electronic state, with the net spin free. The atoms were held in that search, so it can miss a state that is lower only once they have moved. For the states that count it found none more than 0.03 eV lower.", "With r²SCAN, VASP also relaxed the states that are stable or nearly so in a larger supercell, of 96 atoms whose images lie 13.4 Å apart, and corrected them likewise. That changed their energies by +0.06 eV at +5, +0.23 eV at +4, +0.13 eV at +3, +0.17 eV at +2, +0.02 eV at +1, +0.03 eV at 0, −0.02 eV at −1, −0.01 eV at −2 and 0.00 eV at −3. HSE06 wasn't run in that cell, and its energies at those charges are given the same changes. Any other charge takes the change of the nearest one that was repeated without a trapped carrier, or of that one's earlier structure where the larger cell chose another. Where its own hole is spread and not trapped, that state takes the change of the one without it.", "As the Fermi level rises through the gap, the defect's charge goes from +5 to +3, then +1, then −1, then −2. (+5/+3) lies 0.11 eV above the valence-band top and 2.93 eV below the conduction-band bottom. It takes more than one electron at once (negative U), and there the charge +4 lies 0.39 eV higher. (+3/+1) lies 1.14 eV above the valence-band top and 1.89 eV below the conduction-band bottom. It takes more than one electron at once, but there the charge +2 lies 0.09 eV higher, so near that a negative U isn't shown. (+1/−1) lies 1.24 eV above the valence-band top and 1.80 eV below the conduction-band bottom. It takes more than one electron at once, but there the charge 0 lies 0.01 eV higher, so near that a negative U isn't shown. (−1/−2) lies 2.39 eV above the valence-band top and 0.64 eV below the conduction-band bottom.", "Counting from the valence-band top, the study from r²SCAN's energies, in the same gap, has (+5/+3) at 0.05 eV; (+3/+1) at 1.03 eV; (+1/0) at 1.07 eV; (0/−1) at 1.19 eV; (−1/−2) at 2.32 eV.", "At a charge of −2, with one unpaired electron and 37% of the atoms' spin on one B, it has 4 Zn at 2.03 Å, where Se had 4 Zn at 2.42 Å. At a charge of −1, with two unpaired electrons and 39% of the atoms' spin on one B, it has 4 Zn at 2.11 Å, where Se had 4 Zn at 2.42 Å. At a charge of +1, with two unpaired electrons and 34% of the atoms' spin on one B, it has 1 S at 1.88 Å and 3 Zn at 2.17 Å, where Se had 4 Zn at 2.42 Å (of which 1 Zn is now 4.02 Å away), and lies 1.3 Å off the site, and one S atom has moved 0.9 Å towards the defect's site. At a charge of +3, it has 2 S at 1.85 Å and 1 Zn at 2.03 Å, where Se had 4 Zn at 2.42 Å (of which 3 Zn are now 3.24 to 5.09 Å away), and lies 2.3 Å off the site, and one S atom has moved 1.0 Å towards the defect's site. At a charge of +5, it has 3 S at 1.83 Å, where Se had 4 Zn at 2.42 Å (of which 4 Zn are now 3.35 to 5.63 Å away), and lies 2.8 Å off the site.", "The defect's own relaxation in HSE06 gained 0.02 eV at +5, 0.01 eV at +4, 0.01 eV at +3, 0.02 eV at +2, 0.02 eV at +1, 0.02 eV at 0, 0.01 eV at −1, 0.00 eV at −2 and 0.01 eV at −3.", "The following capture's numbers are only for information, and aren't settled, since one of its two states isn't counted as stable. At a charge of +1 the defect can capture an electron from the conduction-band bottom, which frees 1.79 eV. The atoms then move, by 8.9 amu^½ Å in mass-weighted distance, and give 1.00 eV to phonons, so the emission peaks at 0.79 eV. Of that relaxation, 0.12 eV is the correction for the cell's size, mostly for the ions' polarisation beyond it. The motion and its forces are only those within the cell. By the forces that set off that motion, the phonons' mean energy is 29 meV, and so the Huang–Rhys factor is 35. That makes the band 0.40 eV wide at half its height in the cold, and 0.56 eV at 300 K. The two states' parabolas cross 0.15 eV up, which is the classical barrier to capture without light. Any error in HSE06's gap passes into these energies. This capture is at the level (+1/0), 1.25 eV above the valence-band top and 1.79 eV below the conduction-band bottom. That isn't among the levels above, since the state at a charge of 0 misses being stable by 0.01 eV where it comes nearest. In that state, with one unpaired electron and 60% of the atoms' spin on one B and one Zn, it has 3 Zn at 2.04 to 2.15 Å, where Se had 4 Zn at 2.42 Å (of which 1 Zn is now 3.15 Å away), and lies 0.4 Å off the site.", "At a charge of +5 at least one starting structure didn't settle, or moved atoms too far out for this cell, and is left out. That near the valence-band top, and at so high a charge, (+5/+3) may not lie in the gap at all, given the error of the correction for the cell's size. At a charge of +5 the correction for the cell's size is 4.7 eV. It takes the charge as a point, and hasn't been tested here at so high a charge, so what rests on that state is less sure than usual.", "HSE06 often makes so wide a gap too narrow, by a few tenths of an eV or, in the widest, by over 2 eV, so levels may lie further from one edge or both than is given, and one just inside the true gap may be missed.", "At a charge of +3 and +5 it has moved so far that it is really an interstitial beside a vacancy."], "on DD-RSH-CAM": ["Our DFT code then relaxed the perfect cell and twelve of the defect's structures in DD-RSH-CAM, on the same lattice. The perfect cell's atoms moved by up to 0.01 Å, which gained 0.00 eV, and the defect's structures were given the same moves beforehand. The valence-band top and the gap of 3.71 eV are DD-RSH-CAM's by our DFT code for the crystal's own cell, whose atoms were relaxed likewise, but on a k-mesh and with its symmetry kept. That widened the gap by 0.01 eV. DD-RSH-CAM's share of exact exchange falls from 100% at short range to 18% at long range, which is the inverse of the crystal's electronic permittivity, and is half way between at 0.4 Å.", "At each structure's end our DFT code searched for a lower electronic state, with the net spin free. The atoms were held in that search, so it can miss a state that is lower only once they have moved. For the states that count it found none more than 0.03 eV lower.", "With r²SCAN, VASP also relaxed the states that are stable or nearly so in a larger supercell, of 96 atoms whose images lie 13.4 Å apart, and corrected them likewise. That changed their energies by +0.06 eV at +5, +0.23 eV at +4, +0.13 eV at +3, +0.17 eV at +2, +0.02 eV at +1, +0.03 eV at 0, −0.02 eV at −1, −0.01 eV at −2 and 0.00 eV at −3. DD-RSH-CAM wasn't run in that cell, and its energies at those charges are given the same changes. Any other charge takes the change of the nearest one that was repeated without a trapped carrier, or of that one's earlier structure where the larger cell chose another. Where its own hole is spread and not trapped, that state takes the change of the one without it.", "As the Fermi level rises through the gap, the defect's charge goes from +5 to +3, then +1, then −1, then −2. (+5/+3) lies 0.47 eV above the valence-band top and 3.24 eV below the conduction-band bottom. It takes more than one electron at once (negative U), and there the charge +4 lies 0.31 eV higher. (+3/+1) lies 1.48 eV above the valence-band top and 2.22 eV below the conduction-band bottom. It takes more than one electron at once, but there the charge +2 lies 0.01 eV higher, so near that a negative U isn't shown. (+1/−1) lies 1.64 eV above the valence-band top and 2.07 eV below the conduction-band bottom. It takes more than one electron at once, but there the charge 0 lies 0.06 eV higher, so near that a negative U isn't shown. (−1/−2) lies 2.95 eV above the valence-band top and 0.75 eV below the conduction-band bottom.", "Counting from the valence-band top, the study from r²SCAN's energies, in HSE06's gap of 3.0 eV, has (+5/+3) at 0.05 eV; (+3/+1) at 1.03 eV; (+1/0) at 1.07 eV; (0/−1) at 1.19 eV; (−1/−2) at 2.32 eV. That puts (+5/+3) 2.99 eV, (+3/+1) 2.00 eV, (+1/0) 1.96 eV, (0/−1) 1.84 eV and (−1/−2) 0.71 eV below HSE06's conduction-band bottom.", "At a charge of −2, with one unpaired electron and 39% of the atoms' spin on one B, it has 4 Zn at 2.04 Å, where Se had 4 Zn at 2.42 Å. At a charge of −1, with two unpaired electrons and 41% of the atoms' spin on one B, it has 4 Zn at 2.11 Å, where Se had 4 Zn at 2.42 Å. At a charge of +1, with two unpaired electrons and 36% of the atoms' spin on one B, it has 1 S at 1.87 Å and 3 Zn at 2.20 Å, where Se had 4 Zn at 2.42 Å (of which 1 Zn is now 3.97 Å away), and lies 1.3 Å off the site, and one S atom has moved 0.8 Å towards the defect's site. At a charge of +3, it has 2 S at 1.85 Å and 1 Zn at 2.07 Å, where Se had 4 Zn at 2.42 Å (of which 3 Zn are now 3.21 to 5.03 Å away), and lies 2.3 Å off the site, and one S atom has moved 0.9 Å towards the defect's site. At a charge of +5, it has 3 S at 1.82 Å, where Se had 4 Zn at 2.42 Å (of which 4 Zn are now 3.35 to 5.60 Å away), and lies 2.8 Å off the site.", "The defect's own relaxation in DD-RSH-CAM gained 0.04 eV at +5, 0.04 eV at +4, 0.05 eV at +3, 0.06 eV at +2, 0.05 eV at +1, 0.05 eV at 0, 0.03 eV at −1, 0.02 eV at −2 and 0.02 eV at −3.", "The following capture's numbers are only for information, and aren't settled, since one of its two states isn't counted as stable. At a charge of +1 the defect can capture an electron from the conduction-band bottom, which frees 2.01 eV. The atoms then move, by 8.6 amu^½ Å in mass-weighted distance, and give 1.04 eV to phonons, so the emission peaks at 0.97 eV. Of that relaxation, 0.13 eV is the correction for the cell's size, mostly for the ions' polarisation beyond it. The motion and its forces are only those within the cell. By the forces that set off that motion, the phonons' mean energy is 29 meV, and so the Huang–Rhys factor is 36. That makes the band 0.41 eV wide at half its height in the cold, and 0.57 eV at 300 K. The two states' parabolas cross 0.23 eV up, which is the classical barrier to capture without light. Any error in DD-RSH-CAM's gap passes into these energies. This capture is at the level (+1/0), 1.70 eV above the valence-band top and 2.01 eV below the conduction-band bottom. That isn't among the levels above, since the state at a charge of 0 misses being stable by 0.06 eV where it comes nearest. In that state, with one unpaired electron and 45% of the atoms' spin on one B, it has 3 Zn at 2.07 to 2.19 Å, where Se had 4 Zn at 2.42 Å (of which 1 Zn is now 3.09 Å away), and lies 0.4 Å off the site.", "At a charge of +5 at least one starting structure didn't settle, or moved atoms too far out for this cell, and is left out. At a charge of +5 the correction for the cell's size is 4.8 eV. It takes the charge as a point, and hasn't been tested here at so high a charge, so what rests on that state is less sure than usual.", "At a charge of +3 and +5 it has moved so far that it is really an interstitial beside a vacancy."]}, "run_times": ["HSE06 single point, with a search for lower states, in our DFT code, 2 runs (48 atoms): 226 to 343 s each on 8 vCPUs (AMD EPYC, Intel Xeon).", "HSE06 relaxation, with a search for lower states, in our DFT code, 14 runs (48 atoms): 81 to 503 s each on 8 vCPUs (AMD EPYC, Intel Xeon).", "HSE06 band edges of the host in our DFT code (8 atoms): 5 s on 16 vCPUs (AMD EPYC).", "HSE06 relaxation of the host's own cell in our DFT code (8 atoms): 12 s on 8 vCPUs (AMD EPYC).", "HSE06 band edges of the host in our DFT code (8 atoms): 9 s on 8 vCPUs (AMD EPYC).", "DD-RSH-CAM single point, with a search for lower states, in our DFT code, 2 runs (48 atoms): 151 to 701 s each on 8 vCPUs (AMD EPYC, Intel Xeon).", "DD-RSH-CAM relaxation, with a search for lower states, in our DFT code, 14 runs (48 atoms): 99 to 821 s each on 8 vCPUs (AMD EPYC, Intel Xeon).", "DD-RSH-CAM band edges of the host in our DFT code (8 atoms): 8 s on 16 vCPUs (AMD EPYC).", "DD-RSH-CAM relaxation of the host's own cell in our DFT code (8 atoms): 11 s on 8 vCPUs (AMD EPYC).", "DD-RSH-CAM band edges of the host in our DFT code (8 atoms): 12 s on 8 vCPUs (AMD EPYC).", "HSE06 single point of a reference in our DFT code, 2 runs (3 to 12 atoms): 17 to 18 s each on 8 vCPUs (AMD EPYC).", "r²SCAN single point, with a search for lower states, in our DFT code, 7 runs (48 atoms): 48 to 146 s each on 8 vCPUs (Intel Xeon).", "r²SCAN single point of a reference in our DFT code, 2 runs (3 to 12 atoms): 3 to 4 s each on 8 vCPUs (AMD EPYC).", "G₀W₀ of the host in our DFT code (8 atoms): 8 s on 16 vCPUs (AMD EPYC).", "G₀W₀ of a doped supercell in our DFT code, 2 runs (48 atoms): 41 to 42 s each on 16 vCPUs (AMD EPYC)."]}